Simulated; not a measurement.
{"formula": "Rb2NaFeO4", "space_group": "C2", "property": "band gap", "method": {"name": "HSE06, without phonons or spin–orbit coupling", "program": "dft", "known_error": "In our tests on 44 magnetic insulators of 3d metals, HSE06 missed the measured gap, mostly an edge of absorption, by 0.7 eV on average, and was usually too wide."}, "notes": ["Whether the gap is direct is judged in the zone of the magnetic cell, which is twice as large as the crystal's primitive cell and folds its bands.", "The remaining notes are on the crystal's structure and ground state.", "r²SCAN+U can choose the wrong magnetic order, or give one to a crystal that really has none.", "With a U, an order of the d orbitals can distort a crystal far more than it really does."], "values": {"band_gap_eV": 2.25, "gap_type": "direct", "least_direct_gap_eV": 2.25, "sizes_of_the_largest_moments_within_atomic_spheres_μB": {"Fe": 2.33, "O": 0.14}}, "structure": {"cell": {"a": 8.186, "b": 7.453, "c": 6.144, "beta": 131.08}, "sites": [["Rb", "2a", 0, 0, 0], ["Rb", "2b", 0, 0.7346, 0.5], ["Na", "2a", 0, 0.483, 0], ["Fe", "2b", 0, 0.2204, 0.5], ["O", "4c", 0.1331, 0.3237, 0.8318], ["O", "4c", 0.2006, 0.0889, 0.5718]], "relaxed_in": "r²SCAN+U (U = 2.5 eV on Fe)", "starting_structure": "a calculated one from the Alexandria database"}, "ground_state": {"method": "r²SCAN+U", "program": "dft", "energy_above_hull_meV_per_atom": 43, "band_gap_eV": 0.91, "magnetic_order": "antiferromagnetic"}, "notes_on_the_results": {"notes": ["The remaining notes are on the crystal's structure and ground state.", "The crystal's relaxation began in space group I-4 with 8 atoms in the primitive cell, and didn't keep that symmetry."]}, "run_times": {"this_property": ["HSE06 single point with band energies (16 atoms, 30 k-points, bands at 4 k-points, spin-polarised): 43 s on 16 vCPUs (Intel Xeon)."]}}